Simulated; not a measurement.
{"formula": "Co3(AsO4)2", "space_group": "P2_1/c", "property": "electronic permittivity and Born charges", "method": {"name": "HSE06 perturbation theory, with the ions held, on the structure from r²SCAN+U (U = 2.3 eV on Co), in its magnetic order", "program": "dft", "known_error": "In our tests of HSE06 on 15 magnetic insulators, beside four in which it gave no value or didn't finish, the electronic permittivity was typically 6% from the measured one, and no crystal's mean error was much over 10%, except in two compounds of Eu, whose values were 20 and 51% too high."}, "notes": ["The indices and the reflectance, at normal incidence, hold well below the gap and above the vibrations, and the polarisability is by Clausius and Mossotti's relation. A single permittivity is a mean over directions, and the single index and the reflectance follow from the mean electronic permittivity. The principal indices are listed lowest first, and the birefringence is their spread.", "Tensors have x along a and y in the plane of a and b, and a Born tensor is that of the atom at its site's listed position, with a row for each direction of the field. An element's sites are numbered in the structure's order.", "The structure's stability wasn't tested in HSE06.", "The remaining notes are on the crystal's structure and ground state.", "In our tests on oxides, the gap in r²SCAN with a U missed measured ones by 0.5 eV on average, and was about as often too wide as too narrow.", "r²SCAN+U can choose the wrong magnetic order, or give one to a crystal that really has none."], "structure": {"cell": {"a": 6.479, "b": 8.526, "c": 11.186, "beta": 90.78}, "sites": [["Co", "4e", 0.1091, 0.1687, 0.0554], ["Co", "4e", 0.2416, 0.6682, 0.6402], ["Co", "4e", 0.389, 0.0553, 0.6244], ["As", "4e", 0.1027, 0.0452, 0.3559], ["As", "4e", 0.3916, 0.5854, 0.3661], ["O", "4e", 0.0369, 0.2309, 0.3958], ["O", "4e", 0.076, 0.0961, 0.6172], ["O", "4e", 0.1374, 0.0398, 0.2064], ["O", "4e", 0.1989, 0.5699, 0.4698], ["O", "4e", 0.2953, 0.6417, 0.2322], ["O", "4e", 0.3253, 0.5024, 0.9289], ["O", "4e", 0.4279, 0.211, 0.0784], ["O", "4e", 0.4721, 0.095, 0.8264]], "relaxed_in": "r²SCAN+U (U = 2.3 eV on Co)", "starting_structure": "a calculated one from the Materials Project"}, "values": {"electronic_permittivity": 3.49, "refractive_index": 1.87, "principal_refractive_indices": [1.857, 1.866, 1.884], "birefringence": 0.027, "reflectance_below_the_gap": 0.092, "electronic_polarisability_Å3_per_formula_unit": 16.7, "electronic_permittivity_tensor": [[3.54, 0, 0.03], [0, 3.45, 0], [0.03, 0, 3.5]], "born_charges_e": [{"site": "Co1", "mean": 2.47, "tensor": [[2.45, -0.16, 0.09], [-0.24, 2.52, -0.27], [0.19, -0.19, 2.45]]}, {"site": "Co2", "mean": 2.28, "tensor": [[2.33, -0.11, 0.11], [-0.64, 2.4, 0.03], [0.09, 0.13, 2.1]]}, {"site": "Co3", "mean": 2.36, "tensor": [[2.57, -0.04, 0], [0.04, 2.15, -0.35], [-0.01, -0.12, 2.35]]}, {"site": "As1", "mean": 3.78, "tensor": [[3.93, -0.12, -0.07], [0.07, 3.45, 0.05], [0.01, 0.15, 3.96]]}, {"site": "As2", "mean": 3.57, "tensor": [[3.66, 0.02, -0.17], [0.22, 3.17, 0.06], [-0.33, 0.09, 3.88]]}, {"site": "O1", "mean": -1.82, "tensor": [[-1.67, 0.47, -0.07], [0.47, -2.11, -0.4], [-0.15, -0.49, -1.68]]}, {"site": "O2", "mean": -1.84, "tensor": [[-2.2, -0.51, 0.14], [-0.52, -1.99, 0.24], [0.17, 0.28, -1.34]]}, {"site": "O3", "mean": -1.86, "tensor": [[-1.35, 0.25, 0.36], [0.16, -1.54, 0.11], [0.23, -0.02, -2.68]]}, {"site": "O4", "mean": -1.94, "tensor": [[-2.16, 0.04, 0.63], [-0.01, -1.46, 0.13], [0.61, 0.07, -2.21]]}, {"site": "O5", "mean": -1.74, "tensor": [[-1.33, 0.23, -0.43], [0.17, -1.73, 0.24], [-0.32, 0.25, -2.15]]}, {"site": "O6", "mean": -1.82, "tensor": [[-2.48, -0.33, -0.34], [-0.3, -1.15, 0.02], [-0.3, 0.06, -1.84]]}, {"site": "O7", "mean": -1.8, "tensor": [[-2.14, 0.5, -0.23], [0.54, -2.02, 0], [-0.18, 0.12, -1.24]]}, {"site": "O8", "mean": -1.63, "tensor": [[-1.61, -0.5, -0.02], [-0.54, -1.69, 0.16], [-0.01, 0.06, -1.59]]}]}, "ground_state": {"method": "r²SCAN+U", "program": "dft", "energy_above_hull_meV_per_atom": 10, "magnetic_order": "antiferromagnetic"}, "notes_on_the_results": {"notes": ["The remaining notes are on the crystal's structure and ground state.", "The crystal lies 10 meV per atom above another structure of this formula, one from the Materials Project in space group P2_1/c too but with its atoms arranged differently."]}, "run_times": {"this_property": ["HSE06 single point (52 atoms, 8 k-points, spin-polarised): 65 min on 16 vCPUs (Intel Xeon).", "HSE06 DFPT permittivity and Born charges with their ground state (52 atoms, 8 k-points, further k-points of its own for the field's response, spin-polarised): 45 min on 32 vCPUs (Intel Xeon).", "Together these used 42 vCPU-hours."]}}